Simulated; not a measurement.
{"formula": "Cs3VO(CO3)(O2)2", "space_group": "Cm", "property": "phonon spectrum", "method": {"name": "harmonic phonons by finite displacements in r²SCAN", "program": "The DFT code for the forces and phonopy 4.13 for the dynamical matrices, with our own scripts for the force constants, their interpolation and the sums", "known_error": "In our tests of r²SCAN on insulators without moments, the highest optical frequency at Γ, without any longitudinal shift, was typically 1.3% from the measured one (91 crystals) and the entropy at 298 K 1.2% (62), with nine in ten within about 6 and 4%, but one soft polar mode was 30% too low. Those tests had phonopy's usual interpolation, and not this one, which hasn't been tested against measurement. It's least sure for the softest sound waves, which it can make too stiff or too soft, and so for the displacements, above all in layers, chains or molecules."}, "notes": ["The force constants are from frozen waves at 6 distinct wavevectors, on a superlattice that is at least 12 Å across.", "The LO–TO splitting is from Born charges and ε∞ found by perturbation theory with r²SCAN.", "The optical frequencies at Γ are without the shift of the longitudinal modes.", "The sums over the modes are given whether or not the crystal survives to each temperature, and leave out anharmonicity and thermal expansion.", "An instability between the calculated wavevectors could be missed, as could a weak one to a uniform strain.", "The Debye temperature is that of a Debye spectrum with the same mean frequency, and can lie far from the usual one, which rests on the sound waves.", "Wavevectors q are in the reciprocal axes of the conventional cell. After ≡ comes the shortest equivalent one.", "The remaining notes are on the crystal's structure and ground state.", "In a chromate or an alkali metal's vanadate, the gap in r²SCAN can be too wide, as four were by 15 to 23% in our tests."], "values": {"has_imaginary_modes": false, "highest_frequency_cm-1": 1607, "optical_frequencies_at_gamma_cm-1": [47, 48, 57, 59, 66, 71, 73, 94, 102, 109, 125, 126, 148, 174, 196, 216, 255, 287, 296, 299, 318, 332, 379, 435, 488, 601, 639, 683, 730, 841, 928, 936, 960, 1054, 1345, 1567], "highest_longitudinal_frequency_at_gamma_cm-1": 1607, "frequencies_at_zone_boundary_cm-1": {"q = (1, 0, 0) ≡ (0, 1, 0)": [28, 32, 41, 45, 54, 58, 62, 63, 76, 85, 88, 97, 106, 126, 128, 152, 178, 197, 220, 256, 277, 298, 300, 325, 333, 382, 434, 491, 617, 639, 683, 731, 842, 928, 942, 961, 1055, 1344, 1585], "q = (1/2, 1/2, 0)": [29, 37, 40, 42, 47, 59, 63, 67, 70, 86, 97, 99, 108, 125, 126, 159, 176, 199, 218, 255, 281, 296, 299, 320, 333, 385, 438, 489, 610, 642, 683, 733, 842, 930, 941, 962, 1055, 1346, 1592], "q = (1/2, 1/2, 1/2)": [32, 40, 44, 47, 48, 56, 58, 68, 70, 87, 93, 98, 115, 126, 132, 151, 179, 199, 221, 254, 281, 298, 298, 320, 339, 380, 436, 488, 606, 641, 685, 730, 841, 935, 942, 960, 1055, 1359, 1569], "q = (1, 0, 1/2)": [33, 36, 41, 46, 52, 55, 57, 67, 74, 82, 94, 99, 112, 123, 128, 152, 178, 203, 221, 252, 280, 296, 300, 317, 340, 385, 433, 489, 604, 646, 684, 730, 841, 936, 937, 962, 1054, 1353, 1580], "q = (0, 0, 1/2)": [36, 41, 42, 48, 50, 55, 58, 60, 82, 89, 90, 98, 113, 126, 129, 155, 183, 204, 221, 253, 278, 296, 301, 319, 335, 384, 434, 489, 606, 639, 684, 730, 841, 938, 945, 962, 1056, 1367, 1568]}, "dispersion_cm-1": {"(ζ, 0, 0)": {"ζ = 0": [0, 0, 0, 47, 48, 57, 60, 66, 72, 93, 97, 102, 111, 126, 138, 148, 177, 197, 216, 255, 287, 297, 299, 319, 332, 388, 435, 489, 601, 645, 683, 736, 841, 932, 936, 964, 1055, 1348, 1606], "ζ = 1/2*": [26, 29, 37, 45, 51, 59, 61, 66, 74, 89, 91, 100, 108, 125, 127, 155, 177, 200, 218, 255, 281, 297, 299, 320, 333, 387, 435, 490, 608, 642, 683, 734, 841, 932, 939, 963, 1056, 1347, 1597], "ζ = 1": [28, 32, 41, 45, 54, 58, 62, 63, 76, 85, 88, 97, 106, 126, 128, 152, 178, 197, 220, 256, 277, 298, 300, 325, 333, 382, 434, 491, 617, 639, 683, 731, 842, 928, 942, 961, 1055, 1344, 1585]}, "(0, ζ, 0)": {"ζ = 0": [0, 0, 0, 47, 48, 57, 59, 71, 71, 73, 99, 109, 109, 125, 134, 164, 174, 196, 219, 255, 287, 296, 299, 318, 334, 379, 440, 488, 624, 639, 683, 730, 842, 928, 948, 960, 1054, 1345, 1567], "ζ = 1/2*": [18, 29, 40, 46, 52, 56, 58, 63, 71, 75, 98, 102, 108, 126, 132, 158, 176, 197, 220, 256, 282, 298, 299, 322, 333, 380, 438, 490, 621, 639, 683, 730, 842, 928, 945, 961, 1054, 1344, 1576], "ζ = 1": [28, 32, 41, 45, 54, 58, 62, 63, 76, 85, 88, 97, 106, 126, 128, 152, 178, 197, 220, 256, 277, 298, 300, 325, 333, 382, 434, 491, 617, 639, 683, 731, 842, 928, 942, 961, 1055, 1344, 1585]}, "(0, 0, ζ)": {"ζ = 0": [0, 0, 0, 47, 50, 57, 60, 66, 71, 77, 93, 102, 125, 126, 143, 148, 179, 200, 216, 255, 287, 299, 300, 318, 332, 381, 435, 489, 601, 639, 684, 731, 841, 936, 947, 964, 1057, 1369, 1574], "ζ = 1/4*": [26, 28, 41, 44, 52, 55, 63, 64, 67, 83, 91, 101, 124, 125, 133, 152, 182, 202, 218, 254, 282, 298, 300, 318, 334, 382, 435, 489, 603, 639, 684, 731, 841, 937, 946, 963, 1056, 1368, 1571], "ζ = 1/2": [36, 41, 42, 48, 50, 55, 58, 60, 82, 89, 90, 98, 113, 126, 129, 155, 183, 204, 221, 253, 278, 296, 301, 319, 335, 384, 434, 489, 606, 639, 684, 730, 841, 938, 945, 962, 1056, 1367, 1568]}}, "density_of_states": {"bin_width_cm-1": 100, "percent_of_modes": [30, 15, 14, 8, 5, 0, 8, 3, 3, 8, 3, 0, 0, 3, 0, 3, 0]}, "mean_frequency_cm-1": 392, "mean_frequency_by_element_cm-1": {"Cs": 61, "V": 393, "C": 990, "O": 441}, "debye_temperature_of_the_mean_frequency_K": 751, "widest_gap_cm-1": 287, "branch_groups": [{"branches": 16, "range_cm-1": [0, 164], "kinetic_energy_percent": {"Cs": 56, "O": 36}}, {"branches": 1, "range_cm-1": [174, 183], "kinetic_energy_percent": {"O": 75, "V": 18}}, {"branches": 1, "range_cm-1": [196, 204], "kinetic_energy_percent": {"O": 96}}, {"branches": 1, "range_cm-1": [216, 221], "kinetic_energy_percent": {"O": 98}}, {"branches": 1, "range_cm-1": [252, 256], "kinetic_energy_percent": {"O": 94}}, {"branches": 1, "range_cm-1": [277, 287], "kinetic_energy_percent": {"O": 91}}, {"branches": 2, "range_cm-1": [296, 301], "kinetic_energy_percent": {"O": 89}}, {"branches": 1, "range_cm-1": [317, 325], "kinetic_energy_percent": {"O": 91}}, {"branches": 1, "range_cm-1": [332, 340], "kinetic_energy_percent": {"O": 92}}, {"branches": 1, "range_cm-1": [379, 388], "kinetic_energy_percent": {"O": 72, "V": 26}}, {"branches": 1, "range_cm-1": [433, 440], "kinetic_energy_percent": {"O": 94}}, {"branches": 1, "range_cm-1": [488, 491], "kinetic_energy_percent": {"O": 89, "V": 10}}, {"branches": 1, "range_cm-1": [601, 624], "kinetic_energy_percent": {"O": 55, "V": 45}}, {"branches": 1, "range_cm-1": [639, 649], "kinetic_energy_percent": {"O": 65, "V": 35}}, {"branches": 1, "range_cm-1": [683, 685], "kinetic_energy_percent": {"O": 92}}, {"branches": 1, "range_cm-1": [730, 736], "kinetic_energy_percent": {"O": 92}}, {"branches": 1, "range_cm-1": [841, 842], "kinetic_energy_percent": {"C": 78, "O": 22}}, {"branches": 2, "range_cm-1": [928, 948], "kinetic_energy_percent": {"O": 88, "V": 12}}, {"branches": 1, "range_cm-1": [960, 965], "kinetic_energy_percent": {"O": 97}}, {"branches": 1, "range_cm-1": [1054, 1057], "kinetic_energy_percent": {"O": 96}}, {"branches": 1, "range_cm-1": [1344, 1370], "kinetic_energy_percent": {"C": 68, "O": 32}}, {"branches": 1, "range_cm-1": [1565, 1607], "kinetic_energy_percent": {"C": 72, "O": 28}}], "zero_point_energy_meV_per_atom": 72.8, "vibrational_free_energy_meV_per_atom": {"50 K": 72, "100 K": 67, "200 K": 50, "298 K": 25, "600 K": -86, "1000 K": -287}, "vibrational_entropy_J_per_K_mol_atoms": {"50 K": 5.3, "100 K": 11.6, "200 K": 21.0, "298 K": 27.8, "600 K": 42.1, "1000 K": 53.9}, "isochoric_heat_capacity_J_per_K_mol_atoms": {"50 K": 7.1, "100 K": 11.3, "200 K": 15.8, "298 K": 18.4, "600 K": 22.2, "1000 K": 23.8}, "isochoric_specific_heat_at_298_K_J_per_g_K": 0.405, "mean_on_site_force_constant_N_per_m": {"Cs": 36, "V": 699, "C": 882, "O": 294}, "rms_displacement_along_one_axis_at_298_K_Å": {"Cs": 0.162, "V": 0.127, "C": 0.134, "O": 0.157}, "rms_displacement_along_one_axis_at_0_K_Å": {"Cs": 0.05, "V": 0.046, "C": 0.059, "O": 0.071}, "rms_displacement_by_axis_at_298_K_Å": {"Cs": {"a": 0.174, "b": 0.155, "c": 0.151}, "V": {"a": 0.13, "b": 0.135, "c": 0.119}, "C": {"a": 0.129, "b": 0.135, "c": 0.136}, "O": {"a": 0.157, "b": 0.165, "c": 0.153}}}, "structure": {"cell": {"a": 9.45, "b": 10.113, "c": 6.18, "beta": 123.3}, "sites": [["Cs", "2a", 0, 0, 0], ["Cs", "4b", 0.0321, 0.2808, 0.5468], ["V", "2a", 0.4038, 0, 0.9144], ["C", "2a", 0.7264, 0, 0.2418], ["O", "2a", 0.3001, 0, 0.6001], ["O", "2a", 0.634, 0, 0.3353], ["O", "2a", 0.6404, 0, 0.9857], ["O", "2a", 0.8855, 0, 0.3765], ["O", "4b", 0.2978, 0.127, -0.003], ["O", "4b", 0.4258, 0.1896, 0.9728]], "relaxed_in": "r²SCAN", "starting_structure": "a measured one from the Crystallography Open Database"}, "ground_state": {"method": "r²SCAN", "program": "dft", "energy_above_hull_meV_per_atom": 48, "magnetic_order": "none"}, "notes_on_the_results": {"notes": ["For the interpolation, each force constant, apart from the dipoles' part, which is summed by Ewald's method, is shared among its pair's periodic images, with weights that fall as the seventh power of their distance, and the shares are then adjusted to meet Born and Huang's conditions of rotational invariance and zero stress. That leaves the modes at the superlattice's own wavevectors as they were calculated.", "The zone's boundary is listed only where a wave doubles the cell. The softest mode there has 76% of its kinetic energy on Cs and 16% on O. Cs moves furthest.", "The dispersion's lines are in the reciprocal axes of the conventional cell, and run from Γ up to the wave that doubles the primitive cell. A point with * is interpolated, which is least sure for the lowest branches, and can make a real mode imaginary, or an imaginary one real. At ζ = 0 the longitudinal modes have their shift for that direction."]}, "run_times": {"this_property": ["r²SCAN single point, 47 runs (13 atoms, 96 k-points): 24 to 29 s each on 4 vCPUs (AMD EPYC), summing to 20 min.", "r²SCAN single point, 147 runs (26 atoms, 48 k-points): 12 to 21 s each on 16 vCPUs (AMD EPYC), summing to 39 min.", "r²SCAN DFPT permittivity and Born charges with their ground state (13 atoms, 75 k-points, further k-points of its own for the field's response): 16 s on 16 vCPUs (AMD EPYC).", "phonopy, phonon spectrum and thermal properties from given force constants (13 atoms): 4 s on 4 vCPUs (AMD EPYC).", "phonopy, phonon spectrum and thermal properties from given force constants (13 atoms): 24 s on 1 vCPU (Intel Xeon).", "phonopy, phonon density of states from given force constants (13 atoms): 8 s on 1 vCPU (Intel Xeon).", "phonopy, phonon dispersion from given force constants (13 atoms): 1 s on 1 vCPU (Intel Xeon).", "Together these used 12 vCPU-hours."]}}